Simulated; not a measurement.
{"material": "amorphous Zr₅₈Hf₄₂ oxynitride with 20% N", "nominal_atomic_percent": {"Hf": 14.9, "N": 12.9, "O": 51.61, "Zr": 20.58}, "how_its_cells_were_made": "The learned potential PET-MAD-S 1.6 cooled 6 melts of about 99 atoms (starting temperature 4100 to 4500 K) at 91 to 280 K/ps, with its pressure corrected to DFT's, to 45% of their starting temperature, and then to 300 K in a few ps. VASP, in r²SCAN+rVV10 without spin, then relaxed each glass's atoms and volume at 0 K. Springs kept the hot anions from pairing. So fast a quench leaves more disorder than a real glass has, and the composition may really crystallise or unmix.", "cell": "Number 3 of 6. One cell's values scatter about the glass's.", "atoms_in_the_cell": {"Hf": 14, "N": 12, "O": 50, "Zr": 20}, "structure": {"method": "A learned potential's quench, last relaxed in r²SCAN+rVV10 by our DFT code.", "cubic_cell_side_angstrom": 10.704, "positions_angstrom": {"Hf": [[3.55, 9.24, 4.09], [6.17, 5.9, 0.47], [4.07, 3.14, 0.54], [3.55, 8.87, 8.68], [3.28, 1.76, 7.7], [6.44, 6.93, 8.28], [6.58, 1.8, 5.59], [2.98, 0.14, 1.38], [8.76, 10.64, 2.64], [0.88, 3.46, 5.9], [6.28, 4.28, 3.22], [3.01, 2.66, 3.92], [0.51, 2.33, 1.82], [5.88, 9.58, 0.3]], "N": [[5.69, 4.01, 1.31], [4.69, 1.17, 0.87], [1.11, 0.53, 0.94], [2.56, 2.87, 1.96], [9.6, 0.94, 9.24], [4.8, 6.95, 1.56], [10.25, 7.18, 6.58], [7.08, 8.1, 1.01], [9.58, 9.53, 1.1], [6.9, 5.47, 7.02], [10.46, 4.89, 4.88], [5.22, 5.54, 9.33]], "O": [[9.23, 1.69, 1.57], [4.56, 7.73, 7.17], [7.84, 9.07, 3.7], [7.69, 6.48, 9.74], [2.78, 7.1, 9.33], [1.7, 1.11, 8.89], [10.13, 4.05, 7.41], [2.5, 8.98, 2.36], [0.85, 2.14, 3.98], [7.41, 1.18, 3.81], [10.59, 6.14, 9.69], [1.94, 3.49, 7.77], [2.15, 9.76, 5.38], [4.3, 4.79, 6.96], [5.33, 5.75, 4.06], [9.74, 10.04, 6.25], [5.16, 9.51, 2.49], [2.01, 6.23, 7.08], [1.05, 8.4, 0.17], [3.66, 9.38, 10.69], [0.39, 3.28, 10.57], [4.15, 10.51, 7.61], [7.44, 8.48, 6.98], [5.24, 8.19, 4.83], [1.56, 9.23, 8.38], [1.58, 6.53, 1.96], [7.2, 2.95, 9.56], [7.07, 0.27, 1.41], [7.23, 10.51, 9.62], [4.09, 3.07, 9.15], [5.16, 2.66, 4.0], [2.82, 7.31, 4.58], [3.39, 0.59, 3.34], [2.5, 4.42, 4.88], [8.01, 3.99, 4.19], [5.23, 0.05, 4.95], [5.12, 2.3, 6.88], [2.65, 4.99, 0.01], [7.39, 5.81, 2.28], [7.64, 3.01, 6.71], [9.84, 6.74, 1.49], [9.66, 8.79, 9.01], [8.05, 6.57, 4.7], [0.02, 1.75, 6.61], [5.58, 8.65, 9.2], [7.08, 0.3, 6.79], [2.48, 1.79, 5.82], [10.53, 10.22, 3.58], [10.43, 7.48, 3.89], [10.35, 4.24, 2.11]], "Zr": [[5.61, 0.78, 2.83], [0.62, 5.26, 0.62], [0.68, 0.35, 5.29], [9.31, 5.59, 3.24], [0.47, 10.24, 9.99], [5.67, 9.54, 6.47], [3.19, 5.14, 8.62], [8.91, 7.82, 0.07], [8.6, 4.77, 6.15], [0.16, 2.56, 8.68], [0.62, 7.39, 8.32], [0.99, 6.49, 5.24], [8.97, 8.25, 5.38], [4.21, 6.28, 5.62], [0.41, 8.54, 2.15], [8.61, 10.28, 7.99], [6.05, 3.8, 8.06], [3.02, 7.27, 0.78], [6.41, 7.64, 3.03], [8.0, 1.47, 10.56]]}}, "density": {"method": "The volume that VASP's r²SCAN+rVV10 gave after the learned potential's quench.", "known_error": "It was 4% from the measured density (root mean square) in 45 oxide glasses and dense films.", "g_per_cm3": 7.16}, "thermal_conductivity": {"method": "Calculated by the harmonic theory of Allen and Feldman, in r²SCAN+rVV10 without spin, by our plane-wave PAW DFT code. That relaxed the cell's atoms again at its volume, to 0.003 eV/Å, and found its force constants by perturbation theory, at 500 eV and Γ. They were interpolated to 4×4×4 wavevectors, with the long-ranged forces of the Born charges. A mode's diffusivity sums its couplings to the others by the heat flux, and we gave that sum's delta function a Gaussian's standard deviation of 1.2 meV, which is four spacings of the lower half of the modes. The modes have Bose–Einstein statistics, and the structure is frozen at every temperature. Anharmonicity, the long free paths of sound waves, any electrons' heat and a film's interfaces are left out.", "known_error": "It usually reads low, and it failed its check on films. For about 55 bulk oxide glasses at room temperature, it gave a median 0.8 of the measured value, and 0.65 to 1.1 for eight in ten. About a quarter of those were measured as diffusivities, which we multiplied by our own heat capacities. For 19 oxide and nitride films the median was 0.8 too, but that range was 0.5 to 1.6, and it predicted the changes between one laboratory's films no better than assuming none. In–Zn and In–Ga–Zn oxides read 0.45 to 0.75, and no oxide of Hf or Zr could be checked. Other temperatures are nearly unchecked, and the cold values can be much lower still, as Si₃N₄'s was at 100 K.", "cautions": ["Some of these results are doubtful; see the notes after them."], "at_300_k_w_per_m_k": 0.883, "along_x_y_and_z_at_300_k_w_per_m_k": [0.878, 0.852, 0.918], "by_temperature_w_per_m_k": {"100 K": 0.419, "150 K": 0.593, "200 K": 0.723, "250 K": 0.816, "300 K": 0.883, "400 K": 0.965, "500 K": 1.01, "600 K": 1.04}, "notes_on_the_results": {"cautions": ["In this cell, the Bragg reflections are near or over our limit for a glass, so there may be some crystalline order."]}}, "dielectric_response": {"method": "Perturbation theory in r²SCAN+rVV10 by our DFT code, on a shifted 2×2×2 mesh, with the ions' part from the harmonic modes at Γ. One soft mode can dominate that part in a cell.", "known_error": "These weren't themselves checked against measurements. In 356 oxide cells both constants were a median 2% above those of a method in VASP, whose static constant erred by about 25% against measured oxides. That one was 1.6 to 1.8 times too high for five of nine films with much La or Zr, and only 0.4 to 0.6 of the four highest measured constants, those of Nb₂O₅, SrTa₂O₆, LaLuO₃ and a bismuth borate.", "electronic_dielectric_constant": 5.18, "static_dielectric_constant": 26.2, "mean_born_charges_e": {"Hf": 4.91, "N": -3.24, "O": -2.64, "Zr": 5.11}}, "notes_on_the_results": {"remarks": ["1 of the 6 melts showed Bragg peaks at first, and ended amorphous only when cooled again, faster."]}, "run_times": ["r²SCAN+rVV10 relaxation, perturbation theory with a field and Allen–Feldman sums in our DFT code (96 atoms): 621 s on 16 vCPUs (AMD EPYC)."]}